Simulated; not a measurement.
{"formula": "Yb2CuGe4O12", "space_group": "P-1", "property": "lattice thermal conductivity", "of": {"temperature_K": 600}, "method": {"name": "the phonons' Boltzmann equation with three-phonon, four-phonon and isotope scattering but none by spins, and wave-like tunnelling between branches, on forces from r²SCAN", "program": "The DFT code, phono3py 4.13 and FourPhonon 1.3, with our own scripts for the force constants", "known_error": "In our test of r²SCAN near 300 K on 7 crystals with such strongly damped phonons, it was typically a factor of 1.4 from the measured value, and mostly too low. None of those was a metal or a magnet, or held hydrogen."}, "notes": ["The crystal is taken as perfectly ordered, and any mixing of its elements on one kind of site, as in a solid solution, would usually lower the conductivity, and greatly if their masses differ widely.", "The conductivity is a mean over directions, for the perfect lattice as it is at 0 K, whether or not that survives to this temperature.", "The force constants were fitted to the forces in 142 randomly displaced supercells, with Born charges found by perturbation theory with PBEsol+U, on the crystal as relaxed in that, with a U of 7 eV on Cu and 5.4 eV on Yb.", "The forces are those of the ferrimagnetic state that was calculated, at 0 K. Heat that the spins carry is left out, and so is their scattering of phonons. That scattering would lower the lattice's part, above all where the spins are disordered. In our test at 300 K, MnF₂, MnO and MnTe, and NiO and Fe₂O₃ with a U, came out at 0.7 to 1.4 times their measured conductivities, but Cr₂O₃ at 3.4 times.", "The strongest bonds set the cubic forces' share, which says little of a loosely held atom.", "The carriers' medians are weighted by the heat that each mode carries, and that of the free path needn't be the product of the other two. These medians follow whichever modes still carry the heat, so more scattering can raise them.", "Branches are counted from the lowest at each wavevector.", "The phonons' mesh has 315 wavevectors, and a listed mode's share of the heat is that of all its equivalent wavevectors together. The modes nearest Γ also stand for the longer waves that the mesh misses, so their shares, and those of the lowest frequencies, depend on the mesh. The four-phonon rates are sampled at random, so the lifetime and share of a mode that is scattered mostly that way can be far off.", "Tunnelling between branches is in the conductivity, and is left out of the shares of the heat and of the medians.", "An element's sites are numbered in the order in which the structure lists them.", "The heat capacity and the diffusivity too are the vibrations' alone.", "Wavevectors q are in the reciprocal axes of the conventional cell.", "The values leave out spin–orbit coupling.", "The remaining notes are on the crystal's structure and ground state.", "r²SCAN binds trivalent Yb too weakly, by about 0.6 eV for each Yb atom beyond its usual error, and divalent YbCl₂ by 0.4, in our tests against measurement. It also puts Yb's filled 4f levels too high, which narrows the gap of a compound of divalent Yb or closes it. r²SCAN binds monovalent Cu in oxides too weakly against divalent Cu and the metal, by about 0.1 eV for each Cu atom in our test against measurement. So it makes Cu₂O unstable against CuO and Cu, though the real one is stable.", "Beside the open 4f shell of trivalent Ce, Eu or Yb, the gap in r²SCAN usually opens at the 4f levels, and was 4 to 8 times too narrow in our tests on five oxides.", "r²SCAN can choose the wrong magnetic order, or give one to a crystal that really has none."], "caution": "Some of these results are doubtful; see the notes after them.", "values": {"conductivity_W_per_m_K": 2.3, "conductivity_by_axis_W_per_m_K": {"a": 2.1, "b": 2.3, "c": 2.1}, "principal_conductivities_W_per_m_K": [1.9, 2.3, 2.5], "isotopically_pure_conductivity_W_per_m_K": 2.3, "conductivity_in_100_nm_grains_W_per_m_K": 1.9, "conductivity_by_axis_within_one_100_nm_grain_W_per_m_K": {"a": 1.8, "b": 2.0, "c": 1.9}, "frequency_below_which_heat_is_carried_in_100_nm_grains_cm-1": {"50%": 60, "90%": 255}, "percent_of_heat_by_the_lowest_three_branches_in_100_nm_grains": 68, "lattice_thermal_diffusivity_mm2_per_s": 0.77, "isochoric_heat_capacity_MJ_per_m3_K": 2.92, "heat_carriers": {"median_free_path_nm": 14, "median_speed_km_per_s": 2.6, "median_lifetime_ps": 4.8, "percent_of_heat_capacity_that_carries_half_the_heat": 0.68}, "frequency_below_which_heat_is_carried_cm-1": {"50%": 53, "90%": 226}, "percent_of_heat_by_frequency_cm-1": {"0 to 50": 46, "50 to 100": 31, "100 to 150": 8, "150 to 200": 4, "200 to 250": 3, "250 to 300": 3, "300 to 350": 1, "over 350": 5}, "percent_of_heat_by_branch": {"1": 25, "2": 29, "3": 20, "4": 2, "5": 1, "6": 1, "7 to 57": 21}, "modes_that_carry_the_most_heat": [{"branch": 3, "at": "q = (0, 1/7, 0)", "equivalent_wavevectors": 2, "frequency_cm-1": 42, "speed_km_per_s": 5.7, "lifetime_ps": 12, "percent_of_heat": 3.7}, {"branch": 3, "at": "q = (1/9, 0, 0)", "equivalent_wavevectors": 2, "frequency_cm-1": 39, "speed_km_per_s": 5.0, "lifetime_ps": 14, "percent_of_heat": 3.7}, {"branch": 1, "at": "q = (0, 1/7, 0)", "equivalent_wavevectors": 2, "frequency_cm-1": 17, "speed_km_per_s": 2.3, "lifetime_ps": 48, "percent_of_heat": 2.5}, {"branch": 2, "at": "q = (1/9, 0, 0)", "equivalent_wavevectors": 2, "frequency_cm-1": 24, "speed_km_per_s": 3.2, "lifetime_ps": 21, "percent_of_heat": 2.3}, {"branch": 3, "at": "q = (0, 0, 1/5)", "equivalent_wavevectors": 2, "frequency_cm-1": 53, "speed_km_per_s": 5.4, "lifetime_ps": 6.1, "percent_of_heat": 2.2}, {"branch": 2, "at": "q = (0, 0, 1/5)", "equivalent_wavevectors": 2, "frequency_cm-1": 30, "speed_km_per_s": 3.1, "lifetime_ps": 18, "percent_of_heat": 2.1}, {"branch": 1, "at": "q = (1/9, 1/7, 1/5)", "equivalent_wavevectors": 2, "frequency_cm-1": 28, "speed_km_per_s": 2.8, "lifetime_ps": 22, "percent_of_heat": 1.9}, {"branch": 2, "at": "q = (0, 1/7, 0)", "equivalent_wavevectors": 2, "frequency_cm-1": 24, "speed_km_per_s": 3.2, "lifetime_ps": 15, "percent_of_heat": 1.6}], "heat_capacity_weighted_anharmonic_linewidth_percent_of_frequency": 4.4, "cubic_forces_at_classical_thermal_displacements_percent_of_harmonic": 22, "four_phonon_percent_of_heat_carrying_phonons_scattering": 20, "tunnelling_percent_of_conductivity": 24}, "structure": {"cell": {"a": 4.934, "b": 7.105, "c": 7.798, "alpha": 66.87, "beta": 87.61, "gamma": 77.63}, "sites": [["Yb", "2i", 0.0458, 0.7695, 0.4528], ["Cu", "1a", 0, 0, 0], ["Ge", "2i", 0.4206, 0.382, 0.7904], ["Ge", "2i", 0.4616, 0.1639, 0.2235], ["O", "2i", 0.2505, 0.0142, 0.7973], ["O", "2i", 0.2234, 0.4241, 0.5955], ["O", "2i", 0.2494, 0.7709, 0.1949], ["O", "2i", 0.2681, 0.3016, 0.008], ["O", "2i", 0.2258, 0.0661, 0.3891], ["O", "2i", 0.4024, 0.6587, 0.7141]], "relaxed_in": "r²SCAN", "starting_structure": "a calculated one from the Materials Project"}, "ground_state": {"method": "r²SCAN", "program": "dft", "energy_above_hull_meV_per_atom": 46, "magnetic_order": "ferrimagnetic", "kind_of_order_is_decided_in_this_method": false}, "notes_on_the_results": {"notes": ["The direction of the lowest principal value lies 42° from a.", "The conductivity would be 21% higher without four-phonon scattering, and unchanged in the relaxation-time approximation.", "Our own correction for the longest sound waves, which phono3py's mesh samples poorly, gives 12% of the conductivity.", "The grains' walls are taken to scatter every phonon. The conductivity in grains includes 0.55 W/(m K) of tunnelling, which was calculated again with the walls' scattering added to the modes' widths. The values by axis within one grain include tunnelling.", "Tunnelling isn't calculated again for the mean values without four-phonon scattering and with one isotope of each element, but is held at 0.55 W/(m K).", "By the fitted force constants, the lowest optical mode at Γ is 80 cm⁻¹, with 51% of its kinetic energy on Yb, 32% on Ge (21% on Ge1 and 11% on Ge2) and 17% on O; and the lowest mode of the waves that double the cell, at q = (0, 1/2, 0), is 44 cm⁻¹, with 42% of its kinetic energy on Yb, 28% on Ge (15% on Ge2 and 12% on Ge1), 20% on O and 11% on Cu. A mode can be low because its atoms are heavy, so these shares needn't show which atom is held most loosely.", "At 600 K its phonons are strongly damped. Heat then also shifts their frequencies, which is left out, and can change the value by a third or more.", "The fitted force constants give no imaginary phonon.", "Its stability wasn't tested further by a spectrum from frozen waves.", "The remaining notes are on the crystal's structure and ground state.", "The magnetic order is undecided, since the lowest states are too close to rank with confidence."]}, "run_times": {"this_property": ["Drawing of randomly displaced supercells: 3 s on 4 vCPUs (Intel Xeon).", "r²SCAN single point, 146 runs (spin-polarised): from 31 s (76 atoms, 6 k-points) to 5.0 min (95 atoms, 9 k-points) on 16 vCPUs, summing to 4.6 h.", "PBEsol+U single point, 4 runs (19 atoms, spin-polarised): from 21 s (24 k-points, light settings) to 4.2 min (45 k-points) on 4 vCPUs (Intel Xeon), summing to 7.3 min.", "PBEsol+U single point (19 atoms, 160 k-points, spin-polarised): 2.8 min on 16 vCPUs (Intel Xeon).", "PBEsol+U search for the lowest filling of the orbitals, 2 runs (19 atoms, 12 k-points, spin-polarised, light settings): 22 s to 6.0 min each on 4 vCPUs (Intel Xeon).", "PBEsol+U relaxation (19 atoms, 45 k-points, spin-polarised, 8 steps): 3.2 min on 16 vCPUs (Intel Xeon).", "PBEsol+U single point with band energies, 2 runs (19 atoms, 160 k-points, spin-polarised): 92 s (bands at 30 k-points) and 1.9 min (bands at 161 k-points) on 16 vCPUs (Intel Xeon).", "PBEsol+U DFPT permittivity and Born charges with their ground state (19 atoms, 72 k-points, 288-point k-mesh for the field's response in a reduced basis, spin-polarised): 3.6 min on 32 vCPUs (AMD EPYC).", "phono3py and FourPhonon, phonon Boltzmann transport with three-phonon scattering and randomly sampled four-phonon processes, after a fit of force constants to given forces (19 atoms, 315 three-phonon q-points): 13 min on 16 vCPUs (AMD EPYC).", "Together these used 82 vCPU-hours."]}}